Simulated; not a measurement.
{"formula": "Fe2GeI8", "space_group": "C2/m", "property": "Bader charges", "method": {"name": "r²SCAN+U+rVV10 (U = 2.5 eV on Fe), with Bader's analysis of the density", "program": "our DFT code", "known_error": "In our tests on over 100 crystals, our DFT code's and VASP's mean charges of an element differed by 0.01 e in the median, and by about 0.3 e at most, in perchlorates, where our DFT code's match a calculation with all the electrons."}, "notes": ["A Bader charge is not an oxidation state: in a salt it's usually smaller, and in an alloy it also counts how the atoms share the space.", "Our own script averages the atoms' charges, and gives any maximum of the density on a bond between two like atoms of a non-metal or metalloid to those atoms.", "The values leave out spin–orbit coupling.", "The remaining notes are on the crystal's structure and ground state.", "In our tests on five chlorides and bromides, the gap in r²SCAN with a U was up to 1.5 eV too narrow.", "r²SCAN+U+rVV10 can choose the wrong magnetic order, or give one to a crystal that really has none."], "caution": "The crystal's structure or ground state is in some doubt; see the notes after the results.", "structure": {"cell": {"a": 14.586, "b": 8.528, "c": 6.899, "beta": 93.24}, "sites": [["Fe", "4i", 0.1747, 0, 0.6228], ["Ge", "2a", 0, 0, 0], ["I", "4i", 0.1754, 0, 0.2503], ["I", "4i", 0.3399, 0, 0.7443], ["I", "8j", 0.086, 0.2382, 0.7513]], "relaxed_in": "r²SCAN+U+rVV10 (U = 2.5 eV on Fe)", "starting_structure": "a calculated one from the Alexandria database"}, "values": {"mean_charges_e": {"Fe": 1.13, "Ge": 0.76, "I": -0.38}, "mean_basin_volumes_Å3": {"Fe": 14.1, "Ge": 19.2, "I": 47.5}}, "ground_state": {"method": "r²SCAN+U+rVV10", "program": "our DFT code", "energy_above_hull_meV_per_atom": 129, "magnetic_order": "antiferromagnetic"}, "notes_on_the_results": {"notes": ["The remaining notes are on the crystal's structure and ground state.", "The crystal's relaxation moved far from the starting structure."]}, "run_times": {"this_property": ["Our DFT code, r²SCAN+U+rVV10 single point with Bader charges (22 atoms, 48 k-points, spin-polarised): 2.0 min on 16 vCPUs (Intel Xeon)."]}}